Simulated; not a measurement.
{"material": "amorphous Hf₅₀Al₃₀Ta₂₀ oxide", "family": "amorphous high-κ oxides", "design": {"base": "Hf", "second": "Al", "second_percent": 30, "third": "Ta", "third_percent": 20, "fourth": null, "fourth_percent": 0, "nitrogen": 0}, "nominal_atomic_percent": {"Al": 10.17, "Hf": 16.95, "O": 66.1, "Ta": 6.78}, "method": "One cell of this glass, which learned potentials quenched from the melt and DFT then relaxed. One cell's values scatter about the glass's. Springs kept the hot anions from pairing. So fast a quench leaves more disorder than a real glass has, and the composition may really crystallise or unmix. VASP then calculated the cells in r²SCAN+rVV10 at one k-point, without spin. A cell counts as relaxed if no force is over 0.15 eV/Å. A learned potential proposes how the ions follow a strain or a field, and directions in which it slides are pinned. That can leave one cell's modulus a fifth too high. The moduli are Voigt's averages, an upper bound. Neighbours are counted within 1.32 times the cation's usual distance to its three nearest anions, and their means are over the cations. The mean bond length averages each kind of bond's median. The formation energy is from the elements' crystals and molecules, whose runs had their own cutoff and k-meshes, with no correction. The electrons' responses are plain r²SCAN's. The spectrum is of independent electrons on a finer mesh, with the empty bands raised by HSE06's shift. Tauc's line is fitted where α is 30,000 to 200,000 per cm, and no gap is given where it ends well below the cells' lowest transitions. The index is at 633 nm, from ε∞ in a finite field, with that spectrum's dispersion.", "check_against_measurements": {"summary": "Against measurements on dense films and bulk glasses of oxides and oxynitrides, this method's mean error, and its root-mean-square error in a change, were: density 1% low and 5% (45 cases); Young's modulus 18% low and 21% (29 cases); index 1% high and 3% (34 cases); dielectric constant κ 3% low and 37% (76 cases); Tauc gap 13% low and 23% (31 cases, and 1 with no value). Over amorphous materials of all sorts, they were 1% high and 2% for 50 bond lengths, and 1% high and 13% for 53 coordination numbers. No formation energy or thermal conductivity was compared.", "properties": {"density": {"bar": "met", "least_change_taken_as_resolved": "12%"}, "Young's modulus": {"bar": "missed, with an error in a change of 21% (23% among films), against a bar of 11% and 64% for predicting no change", "least_change_taken_as_resolved": "26%"}, "refractive index": {"bar": "missed, with an error in a change of 4.1% among films, against a bar of 3.5% and 19% for predicting no change", "least_change_taken_as_resolved": "7%"}, "dielectric constant κ": {"bar": "missed, with an error in a change of 37% (45% among films), against a bar of 15% and 90% for predicting no change", "least_change_taken_as_resolved": "57%"}, "Tauc gap": {"bar": "missed, with an error in a change of 23%, against a bar of 9% and 39% for predicting no change", "least_change_taken_as_resolved": "26%"}, "mean bond length": {"bar": "missed, with an error in a change of 2.7% among films, against a bar of 2% and 22% for predicting no change", "least_change_taken_as_resolved": "4%"}, "mean coordination number": {"bar": "missed, with an error in a change of 13% (15% among films), against a bar of 10% and 69% for predicting no change", "least_change_taken_as_resolved": "17%"}}}, "atoms_in_the_cell": {"Al": 9, "Hf": 17, "O": 65, "Ta": 7}, "density_g_per_cm3": 7.499, "youngs_modulus_gpa": 124.162, "mean_coordination": 5.727, "mean_bond_length_angstrom": 2.009, "formation_energy_ev_per_atom": -3.419, "static_dielectric_constant": 15.352, "refractive_index": 1.985, "tauc_gap_ev": 5.088, "bulk_modulus_gpa": 117.263, "shear_modulus_gpa": 46.906, "electronic_dielectric_constant": 3.824, "hse06_gap_between_levels_at_gamma_ev": 4.426, "failures": [], "structure_from_the_learned_potential": {"cubic_cell_side_angstrom": 10.758, "positions_angstrom": {"Al": [[9.217, 4.947, 0.167], [8.799, 7.283, 1.34], [9.083, 0.499, 7.583], [4.031, 3.009, 3.509], [9.376, 5.88, 6.488], [7.49, 9.296, 3.136], [6.158, 8.455, 0.633], [5.629, 5.014, 6.75], [8.911, 8.547, 5.893]], "Hf": [[6.198, 9.725, 5.753], [5.784, 7.335, 8.748], [1.426, 4.009, 2.151], [9.122, 8.31, 9.256], [4.156, 5.884, 4.42], [10.681, 9.485, 1.905], [2.069, 0.847, 4.131], [5.069, 0.373, 2.054], [1.13, 4.309, 9.682], [7.867, 3.62, 8.687], [2.115, 8.206, 9.657], [3.323, 9.431, 6.959], [7.459, 6.017, 3.735], [6.755, 3.749, 1.698], [1.45, 2.048, 6.991], [4.228, 5.6, 1.126], [7.869, 2.831, 5.562]], "O": [[6.432, 5.455, 8.279], [0.455, 0.265, 3.15], [7.043, 8.454, 9.83], [7.981, 1.93, 1.772], [2.539, 4.476, 0.421], [8.913, 10.224, 2.939], [0.256, 8.529, 9.205], [3.3, 10.398, 2.825], [0.34, 5.907, 6.206], [6.07, 3.302, 7.003], [0.718, 5.454, 3.243], [4.263, 1.103, 0.204], [2.248, 0.188, 6.136], [5.222, 4.046, 0.516], [9.999, 7.649, 2.595], [5.421, 6.881, 0.075], [2.007, 7.928, 7.296], [5.756, 5.384, 2.674], [4.945, 0.109, 7.061], [6.067, 5.967, 5.291], [5.402, 2.339, 2.569], [4.011, 7.214, 2.873], [6.511, 1.27, 5.499], [2.335, 6.541, 5.042], [4.378, 8.84, 5.455], [4.043, 1.447, 4.633], [2.809, 7.196, 0.581], [10.718, 1.039, 7.526], [3.58, 2.096, 7.834], [9.177, 8.975, 0.563], [8.303, 2.05, 7.44], [1.621, 9.344, 0.717], [3.974, 5.708, 6.841], [7.532, 3.996, 3.93], [8.396, 5.538, 1.888], [7.704, 4.134, 10.666], [8.966, 7.395, 7.329], [9.128, 6.644, 10.455], [1.765, 6.16, 9.03], [2.6, 10.333, 8.978], [4.454, 3.8, 5.103], [10.013, 0.633, 0.889], [8.851, 10.401, 9.145], [1.61, 4.074, 7.618], [7.624, 1.814, 9.849], [3.362, 4.659, 2.948], [9.196, 6.282, 4.757], [1.302, 2.417, 5.132], [1.641, 2.278, 9.731], [7.574, 8.36, 4.67], [8.444, 4.458, 6.73], [8.333, 10.092, 6.489], [4.627, 9.242, 1.091], [10.51, 8.516, 5.243], [2.546, 2.316, 2.753], [9.177, 1.722, 4.667], [0.074, 4.529, 0.647], [6.779, 10.35, 0.981], [6.329, 8.354, 7.171], [9.751, 4.276, 9.166], [4.008, 8.261, 8.725], [10.608, 2.86, 2.582], [1.48, 8.384, 3.191], [6.071, 10.198, 3.592], [7.209, 7.891, 2.055]], "Ta": [[4.892, 1.895, 6.25], [8.287, 0.443, 0.096], [2.065, 6.021, 7.051], [0.414, 7.013, 4.258], [9.527, 1.433, 2.844], [3.154, 1.238, 9.531], [3.008, 8.583, 1.996]]}}, "structure_relaxed_by_dft": {"cubic_cell_side_angstrom": 10.733, "positions_angstrom": {"Al": [[9.191, 4.936, 0.16], [8.776, 7.271, 1.316], [9.049, 0.498, 7.56], [4.012, 2.996, 3.506], [9.361, 5.856, 6.474], [7.454, 9.283, 3.101], [6.133, 8.44, 0.626], [5.651, 5.025, 6.745], [8.876, 8.522, 5.865]], "Hf": [[6.175, 9.709, 5.733], [5.764, 7.318, 8.729], [1.426, 4.0, 2.142], [9.087, 8.291, 9.21], [4.169, 5.877, 4.412], [10.652, 9.462, 1.901], [2.06, 0.842, 4.123], [5.043, 0.379, 2.067], [1.124, 4.307, 9.661], [7.838, 3.607, 8.669], [2.111, 8.191, 9.632], [3.311, 9.408, 6.951], [7.452, 6.046, 3.703], [6.755, 3.732, 1.714], [1.447, 2.036, 6.968], [4.215, 5.585, 1.13], [7.852, 2.832, 5.531]], "O": [[6.448, 5.435, 8.282], [0.448, 0.271, 3.133], [7.015, 8.461, 9.798], [7.944, 1.902, 1.784], [2.539, 4.469, 0.418], [8.887, 10.196, 2.926], [0.248, 8.484, 9.188], [3.277, 10.376, 2.817], [0.347, 5.899, 6.184], [6.053, 3.307, 6.993], [0.719, 5.443, 3.242], [4.268, 1.097, 0.227], [2.243, 0.197, 6.118], [5.214, 4.035, 0.525], [9.966, 7.624, 2.584], [5.408, 6.864, 0.071], [1.998, 7.913, 7.29], [5.741, 5.385, 2.683], [4.939, 0.097, 7.034], [6.081, 5.942, 5.274], [5.392, 2.343, 2.574], [3.998, 7.193, 2.872], [6.492, 1.277, 5.477], [2.344, 6.52, 5.044], [4.362, 8.797, 5.441], [4.028, 1.441, 4.604], [2.794, 7.173, 0.584], [10.685, 1.026, 7.5], [3.571, 2.081, 7.816], [9.148, 8.957, 0.555], [8.271, 2.044, 7.423], [1.611, 9.328, 0.714], [4.003, 5.717, 6.85], [7.536, 3.989, 3.894], [8.377, 5.528, 1.869], [7.701, 4.087, 10.654], [8.943, 7.374, 7.299], [9.085, 6.628, 10.409], [1.786, 6.144, 9.011], [2.573, 10.316, 8.951], [4.445, 3.777, 5.104], [9.99, 0.641, 0.879], [8.841, 10.372, 9.118], [1.628, 4.07, 7.591], [7.576, 1.79, 9.829], [3.352, 4.644, 2.954], [9.182, 6.259, 4.747], [1.31, 2.436, 5.113], [1.623, 2.272, 9.699], [7.557, 8.321, 4.626], [8.419, 4.442, 6.708], [8.297, 10.067, 6.464], [4.612, 9.22, 1.093], [10.483, 8.505, 5.23], [2.535, 2.303, 2.739], [9.17, 1.7, 4.68], [0.076, 4.541, 0.649], [6.763, 10.303, 1.023], [6.329, 8.309, 7.143], [9.736, 4.273, 9.133], [4.003, 8.264, 8.705], [10.575, 2.867, 2.57], [1.469, 8.371, 3.194], [6.042, 10.171, 3.602], [7.183, 7.861, 2.041]], "Ta": [[4.875, 1.918, 6.231], [8.26, 0.425, 0.104], [2.078, 5.995, 7.035], [0.416, 6.995, 4.257], [9.504, 1.431, 2.849], [3.148, 1.237, 9.528], [2.995, 8.562, 1.991]]}}, "run_times": ["melt and quench on the learned potential PET-MAD-S 1.6 (with VASP's single points, to correct its pressure), 6 runs (97 to 103 atoms): 4,983 to 5,946 s each on 4 vCPUs (AMD EPYC).", "r²SCAN+rVV10 relaxation in VASP, 6 runs (97 to 103 atoms): 362 to 530 s each on 16 vCPUs (AMD EPYC, Intel Xeon).", "r²SCAN response to a field in VASP, 4 runs (97 to 103 atoms): 1,754 to 2,431 s each on 16 vCPUs (AMD EPYC).", "r²SCAN+rVV10 force constants in VASP, 4 runs (97 to 103 atoms): 635 to 1,042 s each on 16 vCPUs (AMD EPYC).", "r²SCAN+rVV10 elastic constants in VASP, 6 runs (97 to 103 atoms): 769 to 1,203 s each on 16 vCPUs (AMD EPYC, Intel Xeon).", "HSE06 levels in VASP, 4 runs (97 to 103 atoms): 186 to 282 s each on 16 vCPUs (AMD EPYC).", "r²SCAN optical spectrum in VASP, 4 runs (97 to 103 atoms): 655 to 924 s each on 16 vCPUs (AMD EPYC)."]}